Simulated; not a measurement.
{"formula": "C7H13ClN2O", "space_group": "P-1", "property": "orbital make-up of the electronic states", "method": {"name": "r²SCAN+rVV10, with Löwdin's projections of the states", "program": "our DFT code", "known_error": "In our tests on 61 crystals, our DFT code and VASP agreed within 0.05 eV on a centre and 1 point on a share nine times in ten, but another choice of orbitals often changes a share by 10 to 60% of itself, and typically moves a centre by 0.1 eV, or by 0.3 for an early metal's d and 0.7 for a metal's p."}, "notes": ["Our DFT code projects the states on free atoms' orbitals, made orthogonal by Löwdin's method, and our own script averages over energy, so counts and shares are approximate.", "A shell's centre is the mean energy of the middle 80% of its filled states, over all its element's atoms, and its marks are the means around their 10% and 90% points. Its count includes its share of the bonds, so a formally empty shell has one too.", "What a shell has below the lowest energy that is counted, as in the 2s bands of N, O and F, is left out, so its count can be short.", "Energies are from the valence-band top, and states are counted down to −12 eV. A shell may have gaps between its marks, so its centre is a mean and needn't be a level. Weight in a distant band can pull a mark far out, and the centre too.", "The shares of the highest filled and the lowest empty state are means over any states that are degenerate with them. Those within 0.3 eV can differ, since a flatter band nearby can outweigh that state.", "The rest of the states lies in shells that aren't named, such as most elements' outer s, or in no orbital, as between the atoms.", "The remaining notes are on the crystal's structure and ground state.", "In a crystal of molecules, the gap in r²SCAN+rVV10 was typically 35 to 45% narrower than by G₀W₀ in our tests."], "structure": {"cell": {"a": 6.61, "b": 6.881, "c": 9.798, "alpha": 89.18, "beta": 87.59, "gamma": 73.1}, "sites": [["C", "2i", 0.0409, 0.142, 0.3334], ["C", "2i", 0.1126, 0.2414, 0.0942], ["C", "2i", 0.0871, 0.748, 0.9354], ["C", "2i", 0.1518, 0.7171, 0.0748], ["C", "2i", 0.1928, 0.2065, 0.2349], ["C", "2i", 0.2478, 0.767, 0.8274], ["C", "2i", 0.3322, 0.7513, 0.5793], ["H", "2i", 0.0436, -0.0156, 0.3177], ["H", "2i", 0.0746, 0.1641, 0.4391], ["H", "2i", 0.0364, 0.6978, 0.1529], ["H", "2i", 0.1795, 0.5764, 0.6864], ["H", "2i", 0.2217, 0.2611, 0.0126], ["H", "2i", 0.2225, 0.3455, 0.2719], ["H", "2i", 0.2768, 0.7141, 0.4827], ["H", "2i", 0.2703, 0.9186, 0.8254], ["H", "2i", 0.3454, 0.0886, 0.2338], ["H", "2i", 0.3407, 0.9069, 0.5784], ["H", "2i", 0.4002, 0.6554, 0.8438], ["H", "2i", 0.4861, 0.6456, 0.5992], ["H", "2i", 0.4998, 0.7034, 0.2652], ["O", "2i", 0.3614, 0.6829, 0.247], ["N", "2i", 0.1797, 0.729, 0.6897], ["N", "2i", 0.3383, 0.7161, 0.1069], ["Cl", "2i", 0.2289, 0.2781, 0.6539]], "relaxed_in": "r²SCAN+rVV10", "starting_structure": "a measured one from the Crystallography Open Database"}, "values": {"filled_shells": {"C 2p": {"electrons_per_atom": 2.9, "centre_eV": -5.32, "lower_mark_eV": -8.8, "upper_mark_eV": -2.1}, "H 1s": {"electrons_per_atom": 0.6, "centre_eV": -5.74, "lower_mark_eV": -9.7, "upper_mark_eV": -3.1}, "O 2p": {"electrons_per_atom": 4.5, "centre_eV": -4.57, "lower_mark_eV": -8.5, "upper_mark_eV": -0.6}, "N 2p": {"electrons_per_atom": 3.1, "centre_eV": -5.47, "lower_mark_eV": -9.7, "upper_mark_eV": -1.0}, "Cl 3p": {"electrons_per_atom": 5.7, "centre_eV": -1.39, "lower_mark_eV": -2.4, "upper_mark_eV": -1.0}}, "shares_within_0.3_eV_of_the_valence_band_top_percent": {"C 2p": 45, "O 2p": 28, "N 2p": 22, "H 1s": 4, "Cl 3p": 1, "the rest": 1}, "shares_within_0.3_eV_of_the_conduction_band_bottom_percent": {"C 2p": 58, "N 2p": 28, "O 2p": 5, "H 1s": 4, "the rest": 4}, "shares_of_the_highest_filled_state_percent": {"C 2p": 42, "O 2p": 29, "N 2p": 24, "H 1s": 3, "the rest": 1}, "shares_of_the_lowest_empty_state_percent": {"C 2p": 61, "N 2p": 26, "H 1s": 4, "O 2p": 4, "the rest": 4}}, "ground_state": {"method": "r²SCAN+rVV10", "program": "our DFT code", "energy_above_hull_meV_per_atom": 234, "magnetic_order": "none"}, "notes_on_the_results": {"notes": ["The remaining notes are on the crystal's structure and ground state.", "Its volume ends 7% smaller than in the measured structure from which it began. The calculation leaves out thermal and zero-point expansion."]}, "run_times": {"this_property": ["Our DFT code, r²SCAN+rVV10 single point with density of states (48 atoms, 48 k-points, 486-point k-mesh for the density of states): 76 s on 16 vCPUs (AMD EPYC)."]}}